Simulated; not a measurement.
{"formula": "La2Mg", "space_group": "I4/mmm", "property": "electric field gradients and quadrupole couplings", "method": {"name": "r²SCAN", "program": "dft", "known_error": "In our tests on 74 crystals, none a known magnet or with a U, 83 quadrupole couplings lay typically 10% from the measured ones, but small ones can be far off, and in four salts with nearly degenerate d orbitals Fe's Mössbauer splittings were mostly 1.6 to 3 times too large."}, "notes": ["The gradients are for atoms at rest. Vzz is the tensor's principal value of largest size. A coupling is the size of eQVzz/h, for the isotope's tabulated quadrupole moment Q (Stone, IAEA, INDC(NDS)-0833, 2021).", "The gradients are those of the magnetic state, whose order, uneven filling of the orbitals or slight distortion can give a site a gradient or an asymmetry that the structure's symmetry forbids. Where it makes a site's atoms differ, the largest is given. An NQR line leaves out the hyperfine field of that order, which would split it.", "The remaining notes are on the crystal's structure and ground state.", "r²SCAN can give a metal moments that are too large, or that the real one lacks, and can choose the wrong order."], "caution": "Some of these results are doubtful; see the notes after them.", "values": {"sites": {"La": {"Vzz_1e21_V_per_m2": 2.88, "asymmetry": 0.0, "Vzz_axis": "along c", "isotope": "139La", "quadrupole_coupling_size_MHz": 14.3, "highest_NQR_line_MHz": 3.07}, "Mg": {"Vzz_1e21_V_per_m2": -0.24, "asymmetry": 0.0, "isotope": "25Mg", "quadrupole_coupling_size_MHz": 1.16, "highest_NQR_line_MHz": 0.348}}}, "structure": {"cell": {"a": 3.983, "c": 12.831}, "sites": [["La", "4e", 0, 0, 0.3467], ["Mg", "2a", 0, 0, 0]], "relaxed_in": "r²SCAN", "starting_structure": "a calculated one from the Alexandria database"}, "ground_state": {"method": "r²SCAN", "program": "dft", "energy_above_hull_meV_per_atom": 7, "magnetic_order": "ferromagnetic", "kind_of_order_is_decided_in_this_method": false}, "notes_on_the_results": {"notes": ["At Mg, a coarser mesh of k-points may change the gradient by up to a quarter, or by 0.04 × 10²¹ V/m² where it is small.", "The remaining notes are on the crystal's structure and ground state.", "Learned potentials relaxed some other structures of this formula and put them higher, and DFT didn't calculate them, so one may still be lower."]}, "run_times": {"this_property": ["r²SCAN single point with electric field gradients, 2 runs (3 atoms, spin-polarised): 39 s (3,969 k-points) and 93 s (9,600 k-points) on 16 vCPUs (Intel Xeon)."]}}